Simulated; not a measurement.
{"formula": "LaTeF", "space_group": "P4/nmm", "property": "band gap", "method": {"name": "HSE06, without phonons or spin–orbit coupling, but for the values that name the coupling", "program": "dft", "known_error": "In our tests on 150 semiconductors to which it gave 1 to 4 eV, HSE06 missed the measured gap by 0.3 eV on average, and was up to about 1 eV too narrow in ionic ones."}, "notes": ["The change that spin–orbit coupling makes to the gap is from HSE06 made self-consistent with it.", "In our tests on 16 gaps under 4 eV, HSE06 with the coupling was 0.2 eV narrower than measured on average, and it can be 1 eV narrower in an ionic crystal."], "structure": {"origin_choice": 2, "cell": {"a": 4.328, "c": 7.596}, "sites": [["La", "2c", 0.25, 0.25, 0.1965], ["Te", "2c", 0.25, 0.25, 0.6488], ["F", "2a", 0.75, 0.25, 0]], "relaxed_in": "r²SCAN", "starting_structure": "a guess, made by putting other elements into another crystal's structure, and relaxing or resizing it with learned potentials"}, "values": {"band_gap_eV": 1.33, "gap_type": "direct", "valence_top_at": "Γ", "conduction_bottom_at": "Γ", "least_direct_gap_eV": 1.33, "band_gap_with_spin_orbit_eV": 1.01, "least_direct_gap_with_spin_orbit_eV": 1.01}, "ground_state": {"method": "r²SCAN", "program": "dft", "energy_above_hull_meV_per_atom": 49, "band_gap_eV": 1.08, "band_gap_with_spin_orbit_eV": 0.82, "magnetic_order": "none"}, "notes_on_the_results": {"notes": ["The remaining notes are on the crystal's structure and ground state.", "The crystal lies 49 meV per atom above another structure of this formula, one from OQMD in space group P-6m2."]}, "run_times": {"this_property": ["HSE06 single point with band energies (6 atoms, 128 k-points, bands at 1 k-point): 10 s on 16 vCPUs (Intel Xeon).", "HSE06 single point (6 atoms, 32 k-points): 5 s on 16 vCPUs (Intel Xeon).", "HSE06+SOC single point (6 atoms, 32 k-points): 27 s on 16 vCPUs (Intel Xeon).", "Together these used 11 vCPU-minutes."]}}